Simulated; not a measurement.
{"formula": "Cs2CdBr3Cl", "space_group": "Immm", "property": "spin–orbit splittings at the band edges", "method": {"name": "r²SCAN with spin–orbit coupling", "program": "dft", "known_error": "In our tests on 11 semiconductors with no atom heavier than tellurium, r²SCAN's split-off energies were typically 5% under the measured ones (in Carrier and Wei, arXiv:cond-mat/0403409), while its gaps are usually too narrow, and its spin splittings have had only one test against measurement (Sakano et al., arXiv:1205.3005)."}, "notes": ["The bands, and so the gap, were made self-consistent with spin–orbit coupling, with no atom moved.", "The crystal has an inversion, which with time reversal keeps every level twofold, so no band's spins are split.", "Coordinates of k are in the reciprocal axes of the conventional cell.", "The remaining notes are on the crystal's structure and ground state.", "The gap of a halide in r²SCAN+rVV10 is typically 25 to 35% too narrow, by our tests."], "structure": {"cell": {"a": 5.298, "b": 5.478, "c": 17.569}, "sites": [["Cs", "4i", 0, 0, 0.3604], ["Cd", "2a", 0, 0, 0], ["Br", "2d", 0.5, 0, 0.5], ["Br", "4i", 0, 0, 0.1564], ["Cl", "2b", 0, 0.5, 0.5]], "relaxed_in": "r²SCAN+rVV10", "starting_structure": "a calculated one from the Alexandria database"}, "values": {"r²SCAN_gap_without_the_coupling_eV": 3.2, "r²SCAN_gap_with_the_coupling_eV": 3.13, "valence_top_at": "zone-boundary point k = (0.5, 0.5, 0)", "conduction_bottom_at": "Γ", "valence_spin_splitting_meV": 0, "valence_spin_splitting_coefficient_α_eV_Å": 0, "conduction_spin_splitting_meV": 0, "conduction_spin_splitting_coefficient_α_eV_Å": 0}, "ground_state": {"method": "r²SCAN+rVV10", "program": "dft", "energy_above_hull_meV_per_atom": 6, "magnetic_order": "none"}, "notes_on_the_results": {"notes": ["Without the coupling, the valence edge at the zone-boundary point k = (0.5, 0.5, 0) has three levels within 193 meV. With it, the second pair of levels there lies 126 meV lower than the first, and the third 257 meV lower. The closest fit to one threefold level has a split-off energy of 143 meV. That doesn't count as a value, since without the coupling another level lies only 136 meV beyond them, and may be among those pairs.", "Without the coupling, the conduction edge isn't a threefold level that lies clear of the other bands, so it gets no split-off energy."]}, "run_times": {"this_property": ["r²SCAN single point, 2 runs (7 atoms): 7 s (36 k-points) and 15 s (147 k-points) on 4 vCPUs (Intel Xeon).", "r²SCAN single point with band energies, 3 runs (7 atoms, 36 k-points): from 6 s (bands at 15 k-points) to 11 s (bands at 24 k-points) on 4 vCPUs (Intel Xeon), summing to 26 s.", "r²SCAN+SOC single point with band energies (7 atoms, 36 k-points, with a search for the band edges over many further k-points): 13 s on 16 vCPUs (Intel Xeon).", "Together these used 6.7 vCPU-minutes."]}}